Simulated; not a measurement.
{"formula": "VFe6Ge", "space_group": "P4/mmm", "property": "optical response and colour of a metal", "method": {"name": "r²SCAN", "program": "dft", "known_error": "In our tests on 21 metals, its reflectance near 633 nm missed the measured one by 4 percentage points in the median, but by 19 to 28 in copper, TiN and AuAl₂, and in an earlier test by 38 in VN."}, "notes": ["The spectrum is that of independent particles, without local fields or spin–orbit coupling. The free electrons' damping isn't calculated, but taken as 0.1 eV. The transitions between bands are smeared by 0.1 eV, and their lifetimes, which would smooth peaks and dips, are left out.", "A reflectance is a flat surface's at normal incidence, and the colour is that of its mirror reflection in daylight. They and ε are means over polarisations. The film is free-standing and has that mean ε, and the sunlight is AM1.5G. The sphere is far smaller than the wavelength, and a value for a range is a mean over photon energy.", "These are the figures of the magnetic order that is given, and can change much with that order. The plasma energy and colour can be far off if the moments are false.", "The lowest plasmon is taken as the first energy at which ε₁ rises through zero with an ε₂ under 2, or under 5 if that zero is sharp. The strongest peak of energy loss can lie far higher. Over 8 eV ε₁ often grazes zero, so the plasmon can be many eV wide, and another zero could have counted. Its energy hasn't been tested against measurement.", "The remaining notes are on the crystal's structure and ground state.", "r²SCAN puts the magnetic metals Cr, Fe and Co too low in energy beside many of their compounds, so one that has been made can seem unstable, most of all where that element is among its competing phases.", "r²SCAN can give a metal moments that are too large, or that the real one lacks, and can choose the wrong order."], "structure": {"cell": {"a": 4.087, "c": 5.755}, "sites": [["V", "1a", 0, 0, 0], ["Fe", "1b", 0, 0, 0.5], ["Fe", "1c", 0.5, 0.5, 0], ["Fe", "4i", 0, 0.5, 0.2465], ["Ge", "1d", 0.5, 0.5, 0.5]], "relaxed_in": "r²SCAN", "starting_structure": "a calculated one from the Open Quantum Materials Database"}, "values": {"unscreened_plasma_energy_of_free_electrons_eV": 4.16, "least_unscreened_plasma_energy_over_polarisations_eV": 3.26, "polarisation_of_plasmon_and_onset": "across c", "lowest_plasmon_eV": 16.76, "interband_onset_eV": null, "reflectance_percent": {"450 nm": 56, "550 nm": 57, "633 nm": 57, "650 nm": 57}, "permittivity_at_633_nm": {"ε1": 1.0, "ε2": 26}, "interband_ε2": {"0.5 eV": 41, "0.75 eV": 49, "1 eV": 54, "1.25 eV": 38, "1.5 eV": 29, "2 eV": 25, "3 eV": 18, "5 eV": 8.0}, "colour_CIELAB": {"L*": 80, "a*": 0, "b*": 0, "C*": 0}, "sunlight_absorbed_by_an_opaque_piece_percent": 39, "daylight_through_a_10_nm_film_percent": 18, "width_of_hyperbolic_range_eV": 0.0, "absorption_of_a_small_sphere_in_water_um2_per_um3": {"400 to 700 nm": 12, "700 to 1350 nm": 4.2}, "mean_interband_ε2_from_800_to_2500_nm": 43}, "ground_state": {"method": "r²SCAN", "program": "dft", "energy_above_hull_meV_per_atom": 48, "magnetic_order": "ferrimagnetic"}, "notes_on_the_results": {"notes": ["The free electrons' plasma energy is 4.16 eV (4.5 across c and 3.3 along c). The plasmon is given for light polarised across c, where the crystal conducts best. That polarisation's ε₁ first rises through zero at 0.76 eV, but with an ε₂ of 47 that is too damped to count as a plasmon. The lowest zero that is sharp, or has little loss, is the plasmon at 16.76 eV.", "Up to 8 eV, the mean ε₂ of the transitions between bands has a local peak of 53 at 0.9 eV. For light polarised across c, the ε₂ of the transitions between bands is already over 1 at 0.3 eV, the lowest energy that is looked at, so no onset is given. A clear window, in which it stays under 1 just above the plasmon, is looked for only where the plasmon lies under 5 eV.", "At 633 nm, by axis, ε is 1.8 + 23i across c and −0.54 + 31i along c. Depending on the polarisation, it reflects 55% across c and 61% along c, a contrast of 6 points.", "The absorption of a small sphere of it in water has no strong, clear peak between 0.5 and 5 eV, but rises to 66 μm² per μm³ by 5 eV. The sphere's plasmon needs ε₁ near −3.5 and a small ε₂.", "From 1.95 eV to 2.41 eV, ε₁ is negative for one polarisation and positive for another, and that is the widest of several such stretches. But to count as hyperbolic it has to be larger in size than ε₂ in both, and no such range is 0.05 eV wide. Within that stretch it comes nearest at 2.20 eV, where ε is 2.5 + 24i across c and −2.7 + 26i along c."]}, "run_times": {"this_property": ["r²SCAN single point with independent-particle optics (8 atoms, 864 k-points, 138 bands, k·p interpolation between the k-points, spin-polarised): 3.3 min on 4 vCPUs (AMD EPYC)."]}}